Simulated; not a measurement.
{"formula": "SmAsO4", "space_group": "I4_1/a", "property": "Seebeck coefficient against doping and temperature", "of": {"carriers": "electrons"}, "method": {"name": "Boltzmann equation at a constant relaxation time, on HSE06's bands without spin–orbit coupling, as our own script fitted them to its levels and r²SCAN's", "program": "Our DFT code and BoltzTraP2 26.3.1", "known_error": "In our only tests with gaps over 1 eV in r²SCAN, on three oxides and TiCoSb, whose gaps reach 2.2 eV, it fell short of all 14 measured coefficients, typically by a third. Those tests were with spin–orbit coupling."}, "notes": ["BoltzTraP2 interpolated the bands from 187 k-points that symmetry leaves distinct, and misses further points near the edges by about 1 meV.", "Each mass is that of one parabolic band with as many electrons and the same conductivity or Seebeck coefficient.", "The values without an axis are for grains of all orientations side by side.", "While one sign of carrier conducts, the coefficient depends on how the relaxation time changes with energy, and not on its length. The second set of values has scattering in proportion to the density of states, which in doped crystals missed measurements by more, nearly always falling short, and sometimes had the wrong sign.", "Doping only moves the Fermi level in the static crystal's bands, which is crude at 10²¹ per cm³. Phonon drag and polarons are left out, and whether the crystal can be so doped or so heated isn't calculated.", "The remaining notes are on the crystal's structure and ground state.", "Sm is calculated as trivalent, with its 4f electrons held in the core, so their moment and levels are left out. Its PAW file is pslibrary's, regenerated with an added f projector that was set by agreement with VASP.", "Sm's empty 4f level may really lie below the conduction band, and narrow the gap.", "The gap in r²SCAN is usually too narrow, unless a real 4f level lies inside it."], "caution": "Some of these results are doubtful; see the notes after them.", "structure": {"origin_choice": 2, "cell": {"a": 5.071, "c": 11.456}, "sites": [["Sm", "4a", 0, 0.25, 0.125], ["As", "4b", 0, 0.25, 0.625], ["O", "16f", 0.1395, 0.0023, 0.703]], "relaxed_in": "r²SCAN", "starting_structure": "a calculated one from the Materials Project"}, "values": {"net_doping_per_cm3": [1e+18, 1e+19, 1e+20, 1e+21], "seebeck_coefficient_microvolt_per_K": {"300 K": [-404, -219, -130, -80], "600 K": [-604, -412, -254, -134], "900 K": [-716, -518, -331, -168]}, "seebeck_coefficient_with_scattering_by_density_of_states_microvolt_per_K": {"300 K": [-338, -154, 0, -21], "600 K": [-455, -260, -85, -17], "900 K": [-546, -348, -162, -46]}, "seebeck_coefficient_by_axis_microvolt_per_K": {"a": {"300 K": [-406, -222, -142, -84], "600 K": [-619, -426, -267, -139], "900 K": [-727, -530, -341, -173]}, "c": {"300 K": [-398, -210, -100, -64], "600 K": [-563, -370, -211, -112], "900 K": [-674, -478, -293, -146]}}, "conductivity_over_relaxation_time_1e18_per_ohm_m_s": {"300 K": [0.06, 0.59, 4.8, 31], "600 K": [0.043, 0.42, 3.8, 29], "900 K": [0.033, 0.33, 3.1, 27]}, "conductivity_over_relaxation_time_by_axis_1e18_per_ohm_m_s": {"a": {"300 K": [0.061, 0.6, 5.1, 38], "600 K": [0.047, 0.47, 4.3, 36], "900 K": [0.039, 0.38, 3.7, 33]}, "c": {"300 K": [0.057, 0.56, 4.0, 17], "600 K": [0.034, 0.33, 2.7, 15], "900 K": [0.021, 0.21, 2.0, 14]}}, "fermi_level_above_the_conduction_band_bottom_eV": {"300 K": [-0.05, 0.02, 0.12, 0.25], "600 K": [-0.19, -0.07, 0.06, 0.23], "900 K": [-0.38, -0.21, -0.02, 0.19]}, "conductivity_mass_in_electron_masses": {"300 K": [0.47, 0.48, 0.59, 0.92], "600 K": [0.66, 0.67, 0.74, 0.98], "900 K": [0.86, 0.86, 0.9, 1.1]}, "seebeck_mass_in_electron_masses": {"300 K": [0.5, 0.52, 1.1, 2.8], "600 K": [1.2, 1.2, 1.6, 2.6], "900 K": [1.9, 1.9, 2.0, 2.4]}, "highest_power_factor_over_relaxation_time_1e10_W_per_m_K2_s": {"300 K": 20, "600 K": 52, "900 K": 76}, "doping_at_that_power_factor_per_cm3": {"300 K": 7e+20, "600 K": 1e+21, "900 K": 1e+21}, "seebeck_coefficient_at_that_power_factor_microvolt_per_K": {"300 K": -92, "600 K": -134, "900 K": -168}, "with_a_coefficient_of_at_least_100_microvolt_per_K": {"highest_power_factor_over_relaxation_time_1e10_W_per_m_K2_s": {"300 K": 20}, "doping_at_that_power_factor_per_cm3": {"300 K": 6e+20}, "seebeck_coefficient_at_that_power_factor_microvolt_per_K": {"300 K": -101}}, "gap_of_these_bands_eV": 6.17}, "ground_state": {"method": "r²SCAN", "program": "our DFT code", "energy_above_hull_meV_per_atom": 0, "magnetic_order_without_4f_moments": "none"}, "notes_on_the_results": {"notes": ["The bands are r²SCAN's, corrected by a fit to HSE06's own levels at 56 k-points. Near the edges the fit misses a point that is left out of it by about 2 meV, on average.", "The bands have a gap of 6.17 eV, against a gap of 4.96 eV in r²SCAN. The 4f electrons of Sm are held in the core. That leaves out their moments, which would scatter the carriers, and their levels, which may lie in the gap and trap them.", "Within 0.3 eV of their bottom, the conduction bands have minima at Γ (one valley) and at a point near k = (0.13, 0.52, 0.01) (4 valleys, 0.16 eV higher). Here k is in the reciprocal axes of the conventional cell. Valleys with a barrier of under 15 meV between them count as one.", "These bands leave out spin–orbit coupling, which our DFT code can't give with the PAW files that we made to hold 4f in the core. It would change the coefficient wherever it splits or moves a band's edge. In VASP's r²SCAN, the bands have a gap of 4.86 eV with it, and a gap of 4.88 eV without.", "The highest power factor is sought among the dopings of 10¹⁷ to 10²¹ per cm³ that give the coefficient the carriers' own sign, and leave the Fermi level within 0.5 eV of the gap. At 600 and 900 K it is still rising at one of those limits. At 300 K its coefficient is under 100 μV/K in size, so the carriers' own conduction of heat would leave a poor thermoelectric."]}, "run_times": {"this_property": ["Our DFT code, r²SCAN single point with band energies, 4 runs (12 atoms, 75 k-points): from 10 s (bands at 9 k-points) to 28 s (bands at 44 k-points) on 4 vCPUs (Intel Xeon), summing to 65 s.", "Our DFT code, r²SCAN single point with band energies (12 atoms, 75 k-points, bands at 169 k-points): 12 s on 16 vCPUs (Intel Xeon).", "Gaussian-process model of a hybrid's correction to the bands, 3 runs: 1 to 2 s each on 4 vCPUs (Intel Xeon), summing to 4 s.", "Our DFT code, HSE06 single point with band energies, 2 runs (12 atoms, 32 k-points, light settings): 2.2 min (bands at 28 k-points) and 2.5 min (bands at 20 k-points) on 16 vCPUs (Intel Xeon).", "BoltzTraP2, band interpolation and Boltzmann transport (12 atoms, 11 bands, 187 irreducible k-points): 6 s on 4 vCPUs (Intel Xeon).", "BoltzTraP2, band interpolation and search for valleys (12 atoms, 11 bands, 187 irreducible k-points): 2 s on 4 vCPUs (Intel Xeon).", "Together these used 84 vCPU-minutes."]}}